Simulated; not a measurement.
{"formula": "Ag3Sn", "space_group": "Pmmn", "property": "core-level shift in X-ray photoemission", "of": {"line": "Sn 3d", "reference": "white tin, in space group 141"}, "method": {"name": "r²SCAN without spin–orbit coupling, with a core electron lifted to the Fermi level on one atom in a supercell of 32 atoms, and the valence electrons relaxed (ΔSCF). Our own script subtracts the reference crystal's result", "program": "VASP 6.6.1", "known_error": "In our tests on 43 lines of metals it missed the measured shifts by 0.3 eV on average, and Pd's and Pt's in intermetallics were about 0.6 too high."}, "notes": ["A positive shift is a higher binding energy than the reference's. The initial-state part is from the level's depth in the ground state, and the screening part is positive where the hole is screened less well than in the reference. Satellites, vibrations and surfaces are left out.", "The level's depth is from the crystal's own cell, and the screening part from two runs of the supercell with the same settings, with the hole and without. There the hole's atom is a species of its own, and the others may have softer PAW files.", "The reference was calculated at its measured structure.", "The remaining notes are on the crystal's structure and ground state.", "r²SCAN puts grey tin, the reference for Sn, about 0.1 eV per atom too far below white tin, the metal (against the real difference in Mehl et al., arXiv:2010.07168). So a metal's formation energy can be about 0.1 eV too high for each Sn atom, as our fit to measured intermetallics also finds, with a wide scatter. That changes its energy above the hull only where elemental Sn is a competing phase."], "structure": {"origin_choice": 2, "cell": {"a": 4.801, "b": 6.005, "c": 5.219}, "sites": [["Ag", "2a", 0.25, 0.25, 0.1731], ["Ag", "4e", 0.25, 0.0004, 0.6623], ["Sn", "2b", 0.25, 0.75, 0.1679]], "relaxed_in": "r²SCAN", "starting_structure": "a measured one from the Crystallography Open Database"}, "values": {"binding_energy_from_the_fermi_level_eV": 484.99, "binding_energy_shift_eV": 0.09, "initial_state_part_eV": 0.1, "screening_part_eV": -0.02, "counted_from": "the Fermi level", "reference_counted_from": "the Fermi level"}, "ground_state": {"method": "r²SCAN", "program": "our DFT code", "energy_above_hull_meV_per_atom": 19, "magnetic_order": "none"}, "run_times": {"this_property": ["VASP, r²SCAN ground state with its core levels, 2 runs: 51 s (2 atoms, 4,320 k-points) and 2.6 min (8 atoms, 560 k-points) on 16 vCPUs.", "VASP, r²SCAN ΔSCF core-level binding energy from a ground state and a core-hole run, 2 runs (32 atoms): 2.8 min (3×3×3 k-mesh) and 3.0 min (45 k-points) on 16 vCPUs (AMD EPYC).", "Together these used 2.5 vCPU-hours.", "Its runs, timed or not, include those on its reference."]}}